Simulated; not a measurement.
{"formula": "Y2Au3Al5", "space_group": "Cmc2_1", "property": "electric field gradients and quadrupole couplings", "method": {"name": "r²SCAN", "program": "dft", "known_error": "These runs use's own PAW data, which differ from the ground state's."}, "notes": ["The gradients are for atoms at rest. Vzz is the tensor's principal value of largest size. A coupling is the size of eQVzz/h, for the isotope's tabulated quadrupole moment Q (Stone, IAEA, INDC(NDS)-0833, 2021). A site's number counts its element's sites in the structure's order.", "Spin–orbit coupling is left out, which can move the gradients at and beside Au. In our tests it moved some heavy elements' by next to nothing, and Bi's in Bi₂Se₃ by over half."], "caution": "Some of these results are doubtful; see the notes after them.", "structure": {"cell": {"a": 4.325, "b": 25.103, "c": 6.971}, "sites": [["Y", "4a", 0, 0.0186, 0], ["Y", "4a", 0, 0.3253, 0.0137], ["Au", "4a", 0, 0.1086, 0.7391], ["Au", "4a", 0, 0.2744, 0.5333], ["Au", "4a", 0, 0.4492, 0.7812], ["Al", "4a", 0, 0.102, 0.3538], ["Al", "4a", 0, 0.207, 0.8291], ["Al", "4a", 0, 0.2094, 0.2318], ["Al", "4a", 0, 0.3782, 0.4921], ["Al", "4a", 0, 0.4464, 0.1681]], "relaxed_in": "r²SCAN", "starting_structure": "a calculated one from the Alexandria database"}, "values": {"sites": {"Y1": {"Vzz_1e21_V_per_m2": -3.16, "asymmetry": 0.68}, "Y2": {"Vzz_1e21_V_per_m2": 5.43, "asymmetry": 0.47}, "Au1": {"Vzz_1e21_V_per_m2": -10.5, "asymmetry": 0.98, "isotope": "197Au", "quadrupole_coupling_size_MHz": 139, "highest_NQR_line_MHz": 80.0}, "Au2": {"Vzz_1e21_V_per_m2": 6.37, "asymmetry": 0.05, "Vzz_axis": "at 62° to its shortest bond (to Al)", "isotope": "197Au", "quadrupole_coupling_size_MHz": 84.3, "highest_NQR_line_MHz": 42.1}, "Au3": {"Vzz_1e21_V_per_m2": -8.05, "asymmetry": 0.16, "Vzz_axis": "along a", "isotope": "197Au", "quadrupole_coupling_size_MHz": 106, "highest_NQR_line_MHz": 53.5}, "Al1": {"Vzz_1e21_V_per_m2": 3.1, "asymmetry": 0.48, "isotope": "27Al", "quadrupole_coupling_size_MHz": 11.0, "highest_NQR_line_MHz": 3.17}, "Al2": {"Vzz_1e21_V_per_m2": -1.43, "asymmetry": 0.49, "isotope": "27Al", "quadrupole_coupling_size_MHz": 5.08, "highest_NQR_line_MHz": 1.46}, "Al3": {"Vzz_1e21_V_per_m2": 1.72, "asymmetry": 0.53, "isotope": "27Al", "quadrupole_coupling_size_MHz": 6.1, "highest_NQR_line_MHz": 1.74}, "Al4": {"Vzz_1e21_V_per_m2": -1.98, "asymmetry": 0.06, "isotope": "27Al", "quadrupole_coupling_size_MHz": 7.02, "highest_NQR_line_MHz": 2.1}, "Al5": {"Vzz_1e21_V_per_m2": 1.35, "asymmetry": 0.48, "isotope": "27Al", "quadrupole_coupling_size_MHz": 4.78, "highest_NQR_line_MHz": 1.38}}}, "ground_state": {"method": "r²SCAN", "program": "dft", "energy_above_hull_meV_per_atom": 18, "magnetic_order": "none"}, "notes_on_the_results": {"notes": ["By Löwdin's projections in the DFT code, Au1's d orbitals hold 9.50 electrons, and dxy + dx²−y² − (dxz + dyz)/2 − dz² is +0.01, with z along the axis of Vzz; Au2's d orbitals hold 9.50 electrons, and dxy + dx²−y² − (dxz + dyz)/2 − dz² is −0.01, with z along the axis of Vzz; Au3's d orbitals hold 9.49 electrons, and dxy + dx²−y² − (dxz + dyz)/2 − dz² is +0.01, with z along the axis of Vzz. These counts move charge from anions to cations, so they compare only between sites with like neighbours, and to about 0.03 electron. A positive imbalance makes Vzz more positive, but uneven p orbitals, which aren't counted, often outweigh it.", "The gradient at Au1, Au2 and Au3 is less sure than the known error says. Those of linear gold(I) were 11 to 38% too small, and those of square-planar gold(III) up to 1.9 mm/s off, most of all where the measured one is near zero.", "At Y1, Y2, Al1, Al2, Al3, Al4 and Al5, a coarser mesh of k-points may change the gradient by up to a quarter, or by 0.04 × 10²¹ V/m² where it is small.", "Where the asymmetry is near 1, Vzz's sign and axis say little.", "The remaining notes are on the crystal's structure and ground state.", "Another structure of this formula, one from OQMD in space group Ibam, lies 11 meV per atom below the crystal."]}, "run_times": {"this_property": ["r²SCAN single point with electric field gradients (20 atoms, 560 k-points): 4.9 min on 4 vCPUs (Intel Xeon).", "r²SCAN single point with electric field gradients on a coarser k-mesh as a check (20 atoms, 288 k-points): 2.3 min on 4 vCPUs (Intel Xeon).", "r²SCAN single point (20 atoms, 288 k-points): 42 s on 16 vCPUs (Intel Xeon).", "Together these used 40 vCPU-minutes."]}}